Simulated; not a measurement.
{"formula": "C26H18N6O12", "space_group": "P-1", "property": "spin–orbit splittings at the band edges", "method": {"name": "r²SCAN with spin–orbit coupling", "program": "dft", "known_error": "In our tests on 11 semiconductors with no atom heavier than tellurium, r²SCAN's split-off energies were typically 5% under the measured ones (in Carrier and Wei, arXiv:cond-mat/0403409), while its gaps are usually too narrow, and its spin splittings have had only one test against measurement (Sakano et al., arXiv:1205.3005)."}, "notes": ["The bands, and so the gap, were made self-consistent with spin–orbit coupling, with no atom moved.", "The crystal has an inversion, which with time reversal keeps every level twofold, so no band's spins are split.", "Coordinates of k are in the reciprocal axes of the conventional cell.", "The remaining notes are on the crystal's structure and ground state.", "In a crystal of molecules, the gap in r²SCAN+rVV10 was typically 35 to 45% narrower than by G₀W₀ in our tests."], "structure": {"cell": {"a": 4.664, "b": 9.211, "c": 14.598, "alpha": 104.98, "beta": 94.99, "gamma": 94.4}, "sites": [["C", "2i", 0.0107, 0.2528, 0.1789], ["C", "2i", 0.065, 0.7911, 0.2766], ["C", "2i", 0.07, 0.716, 0.4475], ["C", "2i", 0.0751, 0.6532, 0.954], ["C", "2i", 0.1052, 0.1756, 0.5672], ["C", "2i", 0.1025, 0.1403, 0.6538], ["C", "2i", 0.1154, 0.2562, -0.0021], ["C", "2i", 0.1947, 0.1553, 0.1333], ["C", "2i", 0.2316, 0.6797, 0.2927], ["C", "2i", 0.2344, 0.641, 0.379], ["C", "2i", 0.2511, 0.1553, 0.0405], ["C", "2i", 0.4158, 0.6028, 0.2175], ["C", "2i", 0.4402, 0.0562, 0.9861], ["H", "2i", 0.0342, 0.7386, 0.7484], ["H", "2i", 0.0679, 0.8234, 0.2106], ["H", "2i", 0.1626, 0.2642, 0.9279], ["H", "2i", 0.1977, 0.5794, 0.9853], ["H", "2i", 0.2374, 0.1216, 0.5137], ["H", "2i", 0.2994, 0.0843, 0.1718], ["H", "2i", 0.2737, 0.5822, 0.8253], ["H", "2i", 0.365, 0.5546, 0.3918], ["H", "2i", 0.4801, 0.0782, 0.9185], ["O", "2i", 0.0828, 0.2588, 0.4039], ["O", "2i", 0.2558, 0.5961, 0.5566], ["O", "2i", 0.2901, 0.0002, 0.75], ["O", "2i", 0.4294, 0.6488, 0.1449], ["O", "2i", 0.4335, 0.9686, 0.6097], ["O", "2i", 0.4577, 0.5035, 0.7618], ["N", "2i", 0.082, 0.6813, 0.5402], ["N", "2i", 0.1214, 0.6559, 0.8652], ["N", "2i", 0.2877, 0.028, 0.6723]], "relaxed_in": "r²SCAN+rVV10", "starting_structure": "a measured one from the Crystallography Open Database"}, "values": {"r²SCAN_gap_without_the_coupling_eV": 2.14, "r²SCAN_gap_with_the_coupling_eV": 2.14, "valence_top_at": "near k = (0, 0.25, −0.5)", "conduction_bottom_at": "zone-boundary point k = (0, 0.5, 0)", "valence_spin_splitting_meV": 0, "valence_spin_splitting_coefficient_α_eV_Å": 0, "conduction_spin_splitting_meV": 0, "conduction_spin_splitting_coefficient_α_eV_Å": 0}, "ground_state": {"method": "r²SCAN+rVV10", "program": "dft", "energy_above_hull_meV_per_atom": 427, "magnetic_order": "none"}, "notes_on_the_results": {"notes": ["Without the coupling, neither edge is a threefold level that lies clear of the other bands, so no split-off energy is given.", "The remaining notes are on the crystal's structure and ground state.", "Its volume ends 5% smaller than in the measured structure from which it began. The calculation leaves out thermal and zero-point expansion."]}, "run_times": {"this_property": ["r²SCAN single point, 2 runs (62 atoms): 9 s (20 k-points) and 23 s (84 k-points) on 16 vCPUs (Intel Xeon).", "r²SCAN single point with band energies, 2 runs (62 atoms, 20 k-points): 25 s (bands at 101 k-points) and 33 s (bands at 52 k-points) on 16 vCPUs.", "r²SCAN+SOC single point with band energies (62 atoms, 20 k-points, with a search for the band edges over many further k-points): 18 s on 16 vCPUs (AMD EPYC).", "Together these used 29 vCPU-minutes."]}}